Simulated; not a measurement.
{"formula": "ZnInGaTeSe3", "space_group": "P1", "property": "surface energy and band edges", "of": {"face": "(0 0 1)", "terminations": ["half a plane of Ga, with 2 Se at 1.22 Å beneath it as cut", "half a plane of Ga, with Te at 1.24 Å beneath it as cut"]}, "method": {"name": "r²SCAN+rVV10 on a slab, with HSE06 for the band edges that are marked so", "program": "dft", "known_error": "In our tests on ten faces, ionisation energies were on average 0.4 eV off in HSE06 and 0.8 in r²SCAN, and up to 1.1 and 1.7 too low (MgO), and seven faces' affinities 0.3 and 0.4 eV off on average, and up to 0.9 and 1.2; the surface energy is untested."}, "notes": ["The band edges are the crystal's own, and leave out the face's states in the gap, which either side may hold.", "The cut leaves half of one plane on each side, and a face that ends in a whole plane can have very different values.", "The cut breaks 4.4 Ga–Se (2.42 to 2.43 Å) and 1.5 Ga–Te (2.61 Å) bonds per nm², for the two new faces together.", "The slab's two sides differ, so its energy and stress are their means, and any pair of numbers is in the order of the terminations.", "The slab is bare and stoichiometric. A learned potential (PET-OMat) chose its cut and starting positions, from which r²SCAN+rVV10 relaxed it, with its middle held. A reconstruction may have been missed.", "The remaining notes are on the crystal's structure and ground state.", "The gap in r²SCAN+rVV10 is typically 20 to 30% too narrow, by our tests.", "With spin–orbit coupling a gap in r²SCAN+rVV10 is usually too narrow, so it needn't be nearer the real one than the gap without."], "caution": "Some of these results are doubtful; see the notes after them.", "values": {"mean_surface_energy_J_per_m2": 0.77, "ionisation_energy_eV": [6.28, 5.59], "electron_affinity_eV": [4.73, 4.04], "ionisation_energy_hse06_eV": [6.53, 5.82], "electron_affinity_hse06_eV": [4.53, 3.83], "filled_surface_states_above_valence_top_eV": 0.33, "mean_tensile_surface_stress_averaged_over_directions_N_per_m": 0.5, "outer_atoms_move_out_from_slab_middle_A": [{"Ga": -1.8}, {"Ga": -1.32}]}, "structure": {"cell": {"a": 5.819, "b": 5.825, "c": 6.868, "alpha": 113.88, "beta": 113.79, "gamma": 91.3}, "sites": [["Zn", "1a", 0, 0, 0], ["In", "1a", 0.4861, 0.5177, 0.003], ["Ga", "1a", 0.2584, 0.7762, 0.5141], ["Te", "1a", 0.881, 0.3746, 0.2923], ["Se", "1a", 0.0983, 0.119, 0.7326], ["Se", "1a", 0.3785, 0.9175, 0.2747], ["Se", "1a", 0.6224, 0.6359, 0.7317]], "relaxed_in": "r²SCAN+rVV10", "starting_structure": "a calculated one from the Open Quantum Materials Database", "slab": {"atoms": 56, "thickness_A": 22.4, "surface_cell": {"a": 5.82, "b": 11.64, "gamma": 88.7}}}, "ground_state": {"method": "r²SCAN+rVV10", "program": "dft", "energy_above_hull_meV_per_atom": 19, "magnetic_order": "none"}, "notes_on_the_results": {"notes": ["Relaxing forms new Ga–Se bonds of 2.57 Å in place of severed ones.", "It moves Ga atoms by up to 2.4 Å, so the values are of a face that has rearranged, and may no longer end as it was cut.", "The surface energy isn't converged with thickness: a thinner slab gives 0.83 J/m².", "The values leave out spin–orbit coupling, which takes the crystal's gap from 1.55 to 1.44 eV, and can move both band edges.", "Another cut of this face gives 0.87 J/m², as the mean of its two sides.", "Another cut of this face, which the learned potential puts about as low or lower, wasn't calculated to the end or failed a check."]}, "run_times": {"this_property": ["The learned potential PET-OMat, first guess at the structure, which DFT may not use (7 atoms): 8 s on 4 vCPUs (AMD EPYC).", "The learned potential PET-OMat, screening and relaxations of candidate slabs, 6 runs (at most 128 atoms): from 52 s (1 face) to 3.5 min (12 faces) on 16 vCPUs (AMD EPYC), summing to 8.4 min.", "r²SCAN+rVV10 single point, 41 runs: from 20 s (14 atoms, 40 k-points) to 42 min (56 atoms, 50 k-points, cell with vacuum) on 16 vCPUs, summing to 4.6 h.", "r²SCAN+rVV10 single point, 5 runs (7 atoms): from 16 s (54 k-points) to 32 s (60 k-points) on 4 vCPUs, summing to 2.1 min.", "r²SCAN+rVV10 relaxation in a fixed cell, 5 runs (cell with vacuum): from 10 min (42 atoms, 6 k-points, 8 steps) to 3.8 h (56 atoms, 28 k-points, 17 steps) on 16 vCPUs, summing to 5.9 h.", "r²SCAN+rVV10 single point with band energies (56 atoms, 8 k-points, bands at 22 k-points, cell with vacuum): 16 min on 16 vCPUs (Intel Xeon).", "r²SCAN+rVV10 single point with band energies, 2 runs (7 atoms, bands at 1 k-point): 27 s (45 k-points) and 32 s (4×4×4 k-mesh) on 4 vCPUs (Intel Xeon).", "HSE06 single point with band energies (7 atoms, 4×4×4 k-mesh, bands at 1 k-point): 2.2 min on 16 vCPUs (Intel Xeon).", "HSE06 single point (42 atoms, 6 k-points, cell with vacuum): 80 min on 16 vCPUs (Intel Xeon).", "HSE06 single point (42 atoms, 8 k-points, cell with vacuum): 85 min on 32 vCPUs (AMD EPYC).", "Together these used 242 vCPU-hours.", "These runs were for 12 cuts of its faces together."]}}